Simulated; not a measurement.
{"formula": "Pd9Au2Zn", "space_group": "P4/mmm", "property": "plasma frequency and Fermi velocity", "method": {"name": "r²SCAN", "program": "The DFT code and BoltzTraP2 26.3.1", "known_error": "In our tests on 28 metals, its plasma frequencies missed the measured ones by 13% in the median and were mostly too high, most of all in the magnets Fe and FeSn, at 1.7 and 2.6 times the measured."}, "notes": ["BoltzTraP2 interpolated the bands from 4908 irreducible k-points. The sums over the Fermi surface are at 300 K, without spin–orbit coupling. The plasma frequency is Drude's, unscreened. All electrons are taken to have one mean free path λ, which isn't calculated. Correlations that make electrons heavier are left out."], "values": {"plasma_frequency_eV": 5.43, "rms_fermi_velocity_1e5_m_per_s": 3.96, "resistivity_times_mean_free_path_1e-16_ohm_m2": 8.43, "lowest_plasma_frequency_eV": 5.04, "highest_plasma_frequency_eV": 5.61, "resistivity_times_mean_free_path_along_best_axis_1e-16_ohm_m2": 8.05, "resistivity_times_mean_free_path_along_worst_axis_1e-16_ohm_m2": 9.31}, "structure": {"cell": {"a": 3.937, "c": 11.761}, "sites": [["Pd", "1a", 0, 0, 0], ["Pd", "2e", 0, 0.5, 0.5], ["Pd", "2g", 0, 0, 0.3288], ["Pd", "4i", 0, 0.5, 0.1584], ["Au", "2h", 0.5, 0.5, 0.3297], ["Zn", "1c", 0.5, 0.5, 0]], "relaxed_in": "r²SCAN", "starting_structure": "a calculated one from the Alexandria database"}, "ground_state": {"method": "r²SCAN", "program": "dft", "energy_above_hull_meV_per_atom": 7, "magnetic_order": "none"}, "notes_on_the_results": {"notes": ["The plasma frequency is 5.61 eV in the ab plane and 5.04 along c, with a root mean square of 5.43. On their own k-mesh, these sums have 1.09 states per eV and atom at the Fermi level.", "The resistivity times λ is 8.05 × 10⁻¹⁶ Ω m² in the ab plane and 9.31 along c, with a harmonic mean of 8.43."]}, "run_times": {"this_property": ["r²SCAN single point with band energies (12 atoms, 256 k-points, bands at 56 k-points): 18 s on 4 vCPUs (AMD EPYC).", "r²SCAN single point with band energies, 18 runs (12 atoms, 256 k-points): from 13 s (bands at 126 k-points) to 36 s (bands at 320 k-points) on 16 vCPUs (AMD EPYC), summing to 7.7 min.", "BoltzTraP2, band interpolation and Boltzmann transport, 5 runs (12 atoms, 14 bands): from 8 s (56 irreducible k-points) to 40 s (1,800 irreducible k-points) on 4 vCPUs (AMD EPYC), summing to 96 s.", "BoltzTraP2, band interpolation and Boltzmann transport (12 atoms, 14 bands, 4,908 irreducible k-points): 2.4 min on 32 vCPUs (AMD EPYC).", "Together these used 3.4 vCPU-hours."]}}